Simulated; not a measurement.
{"formula": "C10H12N8S2Zn", "space_group": "C2/c", "property": "effective masses", "method": {"name": "r²SCAN+rVV10 without spin–orbit coupling or phonons, as the bare bands' conductivity masses, averaged over each edge's carriers at 300 K", "program": "The DFT code and BoltzTraP2 26.3.1"}, "notes": ["A carrier's mass is the harmonic mean over directions.", "The distance to the next band is the least at one k-point, among the states within 0.1 eV of the edge.", "A density-of-states mass gives the effective density of states at 300 K, and can lie under the conductivity mass where a band isn't parabolic.", "Values are capped at 50 mₑ. A heavier mass is only rough, and the interpolation's noise can make it far too light.", "Coordinates of k are in the reciprocal axes of the conventional cell.", "The remaining notes are on the crystal's structure and ground state.", "The gap in r²SCAN+rVV10 is typically 20 to 30% too narrow, by our tests."], "caution": "Some of these results are doubtful; see the notes after them.", "structure": {"cell": {"a": 14.038, "b": 5.654, "c": 19.77, "beta": 102.55}, "sites": [["Zn", "4e", 0, 0.2312, 0.25], ["C", "8f", 0.0808, 0.042, 0.6398], ["C", "8f", 0.0907, 0.4219, 0.8571], ["C", "8f", 0.1731, 0.4254, 0.7786], ["C", "8f", 0.1729, 0.0717, 0.9233], ["C", "8f", 0.24, 0.3587, 0.02], ["N", "8f", 0.0512, 0.0661, 0.1818], ["N", "8f", 0.1003, 0.4594, 0.3007], ["N", "8f", 0.1546, 0.245, 0.8676], ["N", "8f", 0.2082, 0.245, 0.8183], ["H", "8f", 0.0382, 0.4557, 0.8886], ["H", "8f", 0.1066, 0.059, 0.9435], ["H", "8f", 0.1856, 0.0965, 0.3998], ["H", "8f", 0.1998, 0.5219, 0.2335], ["H", "8f", 0.1767, 0.3287, 0.0429], ["H", "8f", 0.2234, 0.5102, 0.9849], ["S", "8f", 0.1183, 0.1972, 0.5826]], "relaxed_in": "r²SCAN+rVV10", "starting_structure": "a measured one from the Crystallography Open Database"}, "values": {"electron_mass_mₑ": 8.3, "electron_masses_by_direction_mₑ": {"along b": 4.6, "at 9° from [101]": 9.5, "at 10° from [10−1]": 25}, "electron_density_of_states_mass_mₑ": 7.7, "effective_density_of_conduction_states_at_300_K_per_cm3": 5.4e+20, "conduction_bottom_at": "zone-boundary point k = (0.5, 0.5, −0.5)", "distance_to_the_next_conduction_band_eV": 0.0, "hole_mass_mₑ": 34, "hole_masses_by_direction_mₑ": {"along b": 15, "at 6° from a": "over 50", "at 6° from the normal to the ab plane": "over 50"}, "hole_density_of_states_mass_mₑ": 17, "effective_density_of_valence_states_at_300_K_per_cm3": 1.8e+21, "valence_top_at": "zone-boundary point k = (0.5, 0.5, −0.5)", "distance_to_the_next_valence_band_eV": 0.0}, "ground_state": {"method": "r²SCAN+rVV10", "program": "dft", "energy_above_hull_meV_per_atom": 212, "magnetic_order": "none"}, "notes_on_the_results": {"notes": ["Holes, whose edge lies at the zone-boundary point k = (0.5, 0.5, −0.5): 15.3 mₑ along b, 71 at 6° from a and 130 at 6° from the normal to the ab plane, with a harmonic mean of 34.4. Their density-of-states mass, with all bands and valleys, is 17.3 mₑ. At the edge's own wavevector, the next band lies 0.01 eV lower. Among the states within 0.1 eV of the edge, that vertical distance falls to zero.", "A check of the slopes at some points suggests that the interpolation makes the holes about 13% too heavy.", "The remaining notes are on the crystal's structure and ground state.", "Its volume ends 6% smaller and its cell's a ends 8% shorter than in the measured structure from which it began. The calculation leaves out thermal and zero-point expansion."], "on_the_method": {"known_error": "We have no test on bands as narrow as its electrons' and holes', whose masses depend strongly on the functional, and whose real carriers often hop as small polarons."}}, "run_times": {"this_property": ["r²SCAN+rVV10 single point with band energies, 6 runs (66 atoms, 15 k-points): from 11 s (bands at 1 k-point) to 1.8 min (bands at 320 k-points) on 16 vCPUs (AMD EPYC), summing to 4.5 min.", "BoltzTraP2, band interpolation and Boltzmann transport (66 atoms, 12 bands, 121 irreducible k-points): 5 s on 4 vCPUs (AMD EPYC).", "Together these used 73 vCPU-minutes."]}}